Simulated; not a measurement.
{"property": "hyperfine couplings of a paramagnetic defect, as ESR and ENDOR would see them", "host": "θ-Al₂O₃", "formula": "Al2O3", "defect": "a vacancy of Al next to a vacancy of O", "symbol": "v_Al–v_O", "charge": 2, "spin_S": "3/2", "lies_on": "site 1 of Al's 2 kinds (4 O at a mean 1.77 Å in the crystal) and site 1 of O's 3 kinds (3 Al at a mean 1.83 Å in the crystal)", "method": "Every coupling is calculated by DFT, and not measured, in the plane-wave PAW program VASP 6.6.1 (a patched build), with the tensors as in Szász, Hornos, Marsman and Gali (Phys. Rev. B 88, 075202). Each is under its method's name: the screened hybrid HSE06; DD-PBE0, an unscreened hybrid with a share of 1/ε∞ = 0.332 of exact exchange (with ε∞ from r²SCAN in our DFT code); the meta-GGA r²SCAN; or the GGA PBEsol. With less exact exchange a trapped carrier tends to spread further. The cell has 190 sites, on r²SCAN's lattice from our DFT code, with the Γ point alone, a cutoff of 400 eV and the PAW files Al_GW and O. The starting structure and the spin came from an earlier search over sites, shapes and spins, in r²SCAN and HSE06 in our DFT code. HSE06 relaxed it at that spin, aiming at forces under 0.05 eV/Å. Each method was then made self-consistent at that one structure and spin, from HSE06's orbitals. The contact term includes VASP's perturbative term for the core's polarisation at O, which VASP finds with a GGA's potential in every method. It leaves out the frozen core's polarisation at Al. No zero-field splitting is given, since this method can't give one for spins on heavier atoms or on separate anions. The calculation is scalar-relativistic, with no spin–orbit coupling, and so has no g shift and no orbital term. It has no vibrations either. Nuclear spins, moments and abundances are from EasySpin's table, after Stone (IAEA INDC(NDS)-0658 and 0650).", "lab_check": "For nuclei other than transition-metal guests' own, the method passed its check against 73 measured couplings of 45 centres: HSE06's median error in a coupling's size was 7%, with 65 within 30%. DD-PBE0's was 7%, r²SCAN's 10% and PBEsol's 19%. HSE06's median error in 16 measured quadrupole couplings' sizes was 8%, and 58 of 71 centres had the point group of their source's model. Signs weren't checked, and many of the measured values were read from abstracts or from others' tables. Another 8 measured centres have no finished calculation.", "known_error": "In tests in HSE06 on a few centres, the largest coupling of the atom with the most spin changed by up to 7% in a cell twice as large (5 centres, in SiC, AlN, Si₃N₄ and HfO₂), by up to 3% with a higher cutoff and finer grids (9 centres), and by under 1% when relaxed further (10). In the first two of those tests, weaker couplings changed by up to 11% and 6%. All of those were at the Γ point. For five more centres in smaller cells of InGaZnO₄, In₂O₃ and ZnO, three of them at a mean-value point, the higher cutoff and finer grids changed none by over 4%. In narrower gaps the spin reaches further, and the errors are larger: for Se⁺ in Si, in PBEsol, 512 sites on a mesh changed the nearest Si's coupling by about 20%, and a weaker one by over a factor of two. Each PAW file was tested on a few small radicals or free ions, against all-electron X2C in PySCF in the same functional, with the coupling's operator by our own code. Each isotope below has VASP's error in a for the worst test with s-like spin, and for the worst with pure p or d spin, whose a comes from polarisation alone, where there was such a test. Those errors are percentages of the all-electron HSE06 value, and a positive one lies on the side away from zero. With p or d spin, much of r²SCAN's and PBEsol's difference from HSE06 in a is this error in the core's treatment, so b and the atoms' spins compare the functionals more fairly. The field gradients weren't tested in that way. Quadrupole couplings of B, Zn, Ga, Ge and In may be somewhat off. Searching 61 defects again, with three times the random moves, found a lower state at 7 of their 183 stable charges (4%).", "definitions": "Couplings are for H = S·A·I, with the state's whole spin S, and include the sign of the isotope's magnetic moment. The isotropic part a is the contact term. The axial part b is half of the dipolar principal value of largest size, so an axial tensor has a + 2b along its axis and a − b across it. At g = 2, 28.0 MHz splits a line by 1 mT. Vzz is the electric field gradient's principal value of largest size, and η is |Vxx − Vyy|/|Vzz|. In the methods other than HSE06, b and Vzz are from the principal values whose axes lie nearest to HSE06's. An atom's spin is the net spin, in electrons, of all the space that is nearer to it than to any other atom, so a vacancy's is shared among its neighbours. The parts by angular momentum are those within its PAW sphere, which misses much of a diffuse orbital and can take in some of a neighbour's. Places are in Å from the defect's middle. They and the axes are in the Cartesian frame of the primitive cell below. A small v is a vacancy.", "notes": ["Another state, with Sz = 1/2, was relaxed too, and in HSE06 lies 0.01 eV above this one, which is too close to tell which is the ground state. That one has opposed spins, and so is a mixture of spin states, whose own energies usually lie further apart.", "The quadrupole coupling of Al may be somewhat too small, through its PAW file."], "structure_in_HSE06": {"in_words": "One Al lies between the sites, with 6 O at 1.85 to 1.93 Å. A 4-fold site of Al is empty, 1.74 Å from the Al. A 3-fold site of O is empty, 3.49 Å from the Al. A 4-fold site of Al is empty, 1.74 Å from the Al. A host's atom between the sites, with an empty site beside it, has sometimes just swung aside, with its bonds whole.", "atoms_as_element_x_y_z_spin": ["Al 0.27 0.00 0.83 -0.02", "O 1.31 -0.02 4.19 0.92", "O 0.54 1.45 -0.30 0.45", "O 0.54 -1.44 -0.29 0.45", "O -0.02 -1.46 1.93 0.50", "O -0.02 1.46 1.92 0.50", "O -1.65 0.00 0.61 0.00", "O 2.18 0.00 1.04 0.00", "Al -0.44 -1.64 -3.83 0.00", "Al -0.43 1.65 -3.82 0.00", "O -0.31 0.00 -4.87 0.00"]}, "spin_on_all_atoms_by_element": {"HSE06": {"Al": -0.06, "O": 3.06}, "DD-PBE0": {"Al": -0.07, "O": 3.07}, "r²SCAN": {"Al": -0.06, "O": 3.06}, "PBEsol": {"Al": -0.03, "O": 3.03}}, "isotopes": {"²⁷Al": {"I": "5/2", "γ/2π_MHz/T": 11.103, "Q_barn": 0.1466, "natural_abundance_percent": 100.0, "tests_on_radicals": {"with s-like spin": {"all_electron_a_in_HSE06_MHz": 640, "VASP's_error_percent": {"HSE06": -1, "r²SCAN": -5, "PBEsol": 0}}, "with pure p spin": {"all_electron_a_in_HSE06_MHz": -118, "VASP's_error_percent": {"HSE06": 4, "r²SCAN": 11, "PBEsol": -4}}, "VASP's_error_in_b_in_HSE06_percent": 0}}, "¹⁷O": {"I": "5/2", "γ/2π_MHz/T": -5.774, "Q_barn": -0.0256, "natural_abundance_percent": 0.038, "tests_on_radicals": {"with s-like spin": {"all_electron_a_in_HSE06_MHz": -275, "VASP's_error_percent": {"HSE06": 3, "r²SCAN": 15, "PBEsol": 6}}, "with pure p spin": {"all_electron_a_in_HSE06_MHz": -58.8, "VASP's_error_percent": {"HSE06": 5, "r²SCAN": 69, "PBEsol": 19}}, "VASP's_error_in_b_in_HSE06_percent": 2}}}, "about_the_shells": "No symmetry was imposed on the runs. The approximate point group has those of the crystal's operations that keep the nearby atoms within 0.07 Å (0.2 Å in a flexible network, if its bonds match), and the main spins and their couplings within 15%, in HSE06 or on a mesh if one was run. Spins and tensors are averaged over it, since the supercell and its k-point often have less symmetry than the defect. Where they split like nuclei by more than that, the group found is too low. A shell is the nuclei of one element that lie about as far from the defect's middle and whose principal values match within about 5% of the largest, by symmetry or by chance. Its values are their mean, and its place, neighbours and axis are those of one of them. Only the defect's own atoms, those with the most spin and the most strongly coupled are given, and none that lies nearly as close to the defect's image in the next cell. The values are for one frozen structure, whose spin can be gathered on fewer atoms than ESR finds. A real centre that hops or tunnels between like distortions shows their average, and one on another of the host's sites may differ.", "approximate_point_group": "Cs", "shells": [{"nucleus": "²⁷Al", "count": 1, "role": "the defect's own", "place_Å": "0.27 0.00 0.83", "from_the_nearest_atom_with_the_most_spin_Å": 3.52, "neighbours": "6 O at 1.85 to 1.93 Å", "spin_on_each_atom": {"HSE06": -0.02, "DD-PBE0": -0.023, "r²SCAN": -0.017, "PBEsol": -0.011}, "spin_in_its_sphere_in_HSE06": {"s": -0.007, "p": -0.011, "d": -0.003}, "isotropic_a_MHz": {"HSE06": -20.5, "DD-PBE0": -22.9, "r²SCAN": -16.9, "PBEsol": -13.8}, "axial_b_MHz": {"HSE06": 0.44, "DD-PBE0": 0.51, "r²SCAN": 0.31, "PBEsol": 0.21}, "principal_values_in_HSE06_MHz": [-21.2, -20.7, -19.6], "axis_of_b_in_HSE06": "-0.21 0.00 0.98", "quadrupole_coupling_eQVzz/h_MHz": {"HSE06": -6.75, "DD-PBE0": -6.87, "r²SCAN": -6.47, "PBEsol": -6.76}, "η_in_HSE06": 0.45}, {"nucleus": "¹⁷O", "count": 1, "role": "the one with the most spin in HSE06", "place_Å": "1.31 -0.02 4.19", "neighbours": "2 Al at 1.90 to 1.91 Å", "spin_on_each_atom": {"HSE06": 0.919, "DD-PBE0": 0.933, "r²SCAN": 0.891, "PBEsol": 0.798}, "spin_in_its_sphere_in_HSE06": {"s": 0.013, "p": 0.721}, "isotropic_a_MHz": {"HSE06": -15.5, "DD-PBE0": -17.3, "r²SCAN": -34.3, "PBEsol": -10.6}, "core's_part_of_a_in_HSE06_MHz": 37.7, "axial_b_MHz": {"HSE06": -44.4, "DD-PBE0": -45.0, "r²SCAN": -42.9, "PBEsol": -35.3}, "principal_values_in_HSE06_MHz": [-104, 29.2, 28.6], "axis_of_b_in_HSE06": "0.97 0.00 0.25", "quadrupole_coupling_eQVzz/h_MHz": {"HSE06": -15.7, "DD-PBE0": -16.0, "r²SCAN": -15.0, "PBEsol": -12.0}, "η_in_HSE06": 0.21}, {"nucleus": "¹⁷O", "count": 2, "place_Å": "-0.02 -1.46 1.93", "from_the_nearest_atom_with_the_most_spin_Å": 2.98, "neighbours": "3 Al at 1.80 to 1.94 Å", "spin_on_each_atom": {"HSE06": 0.502, "DD-PBE0": 0.519, "r²SCAN": 0.462, "PBEsol": 0.418}, "spin_in_its_sphere_in_HSE06": {"s": 0.009, "p": 0.428}, "isotropic_a_MHz": {"HSE06": -14.0, "DD-PBE0": -16.3, "r²SCAN": -21.2, "PBEsol": -7.01}, "core's_part_of_a_in_HSE06_MHz": 23.2, "axial_b_MHz": {"HSE06": -27.4, "DD-PBE0": -28.4, "r²SCAN": -25.1, "PBEsol": -22.0}, "principal_values_in_HSE06_MHz": [-68.8, 13.6, 13.1], "axis_of_b_in_HSE06": "-0.15 0.26 0.95", "quadrupole_coupling_eQVzz/h_MHz": {"HSE06": -7.18, "DD-PBE0": -7.64, "r²SCAN": -6.2, "PBEsol": -4.98}, "η_in_HSE06": 0.4}, {"nucleus": "¹⁷O", "count": 2, "place_Å": "0.54 -1.44 -0.29", "from_the_nearest_atom_with_the_most_spin_Å": 4.77, "neighbours": "3 Al at 1.79 to 1.94 Å", "spin_on_each_atom": {"HSE06": 0.451, "DD-PBE0": 0.459, "r²SCAN": 0.417, "PBEsol": 0.375}, "spin_in_its_sphere_in_HSE06": {"s": 0.008, "p": 0.386}, "isotropic_a_MHz": {"HSE06": -13.3, "DD-PBE0": -15.2, "r²SCAN": -19.3, "PBEsol": -6.65}, "core's_part_of_a_in_HSE06_MHz": 21.0, "axial_b_MHz": {"HSE06": -24.7, "DD-PBE0": -25.3, "r²SCAN": -22.7, "PBEsol": -19.6}, "principal_values_in_HSE06_MHz": [-62.7, 11.6, 11.3], "axis_of_b_in_HSE06": "-0.18 -0.24 0.95", "quadrupole_coupling_eQVzz/h_MHz": {"HSE06": -6.21, "DD-PBE0": -6.47, "r²SCAN": -5.35, "PBEsol": -4.2}, "η_in_HSE06": 0.45}, {"nucleus": "²⁷Al", "count": 2, "place_Å": "1.01 -1.50 5.34", "from_the_nearest_atom_with_the_most_spin_Å": 1.91, "neighbours": "6 O at 1.85 to 2.02 Å", "spin_on_each_atom": {"HSE06": -0.005, "DD-PBE0": -0.006, "r²SCAN": -0.007, "PBEsol": -0.005}, "spin_in_its_sphere_in_HSE06": {"s": -0.003, "p": -0.005, "d": -0.001}, "isotropic_a_MHz": {"HSE06": -7.9, "DD-PBE0": -7.97, "r²SCAN": -8.15, "PBEsol": -7.92}, "axial_b_MHz": {"HSE06": 0.41, "DD-PBE0": 0.41, "r²SCAN": 0.37, "PBEsol": 0.4}, "principal_values_in_HSE06_MHz": [-8.42, -8.2, -7.07], "axis_of_b_in_HSE06": "0.05 0.73 -0.69", "quadrupole_coupling_eQVzz/h_MHz": {"HSE06": 3.49, "DD-PBE0": 3.55, "r²SCAN": 3.23, "PBEsol": 3.28}, "η_in_HSE06": 0.46}, {"nucleus": "¹⁷O", "count": 2, "place_Å": "-0.80 -1.45 4.94", "from_the_nearest_atom_with_the_most_spin_Å": 2.65, "neighbours": "3 Al at 1.75 to 1.85 Å", "spin_on_each_atom": {"HSE06": 0.028, "DD-PBE0": 0.024, "r²SCAN": 0.038, "PBEsol": 0.058}, "spin_in_its_sphere_in_HSE06": {"s": 0.001, "p": 0.025}, "isotropic_a_MHz": {"HSE06": -2.49, "DD-PBE0": -2.59, "r²SCAN": -3.11, "PBEsol": -2.14}, "core's_part_of_a_in_HSE06_MHz": 1.39, "axial_b_MHz": {"HSE06": -1.68, "DD-PBE0": -1.47, "r²SCAN": -2.2, "PBEsol": -3.12}, "principal_values_in_HSE06_MHz": [-5.85, -1.06, -0.57], "axis_of_b_in_HSE06": "-0.61 -0.43 0.66", "quadrupole_coupling_eQVzz/h_MHz": {"HSE06": 3.65, "DD-PBE0": 3.7, "r²SCAN": 3.38, "PBEsol": 3.04}, "η_in_HSE06": 0.32}, {"nucleus": "²⁷Al", "count": 2, "place_Å": "0.99 2.86 2.41", "from_the_nearest_atom_with_the_most_spin_Å": 3.39, "neighbours": "4 O at 1.75 to 1.80 Å", "spin_on_each_atom": {"HSE06": -0.003, "DD-PBE0": -0.004, "r²SCAN": -0.003, "PBEsol": -0.001}, "spin_in_its_sphere_in_HSE06": {"s": -0.002, "p": -0.003, "d": 0.001}, "isotropic_a_MHz": {"HSE06": -5.06, "DD-PBE0": -5.35, "r²SCAN": -5.09, "PBEsol": -4.27}, "axial_b_MHz": {"HSE06": 0.27, "DD-PBE0": 0.27, "r²SCAN": 0.23, "PBEsol": 0.24}, "principal_values_in_HSE06_MHz": [-5.54, -5.13, -4.52], "axis_of_b_in_HSE06": "0.41 0.86 0.31", "quadrupole_coupling_eQVzz/h_MHz": {"HSE06": -8.5, "DD-PBE0": -8.61, "r²SCAN": -8.03, "PBEsol": -7.99}, "η_in_HSE06": 0.39}, {"nucleus": "²⁷Al", "count": 2, "place_Å": "-0.45 -2.86 -0.78", "from_the_nearest_atom_with_the_most_spin_Å": 5.98, "neighbours": "4 O at 1.76 to 1.79 Å", "spin_on_each_atom": {"HSE06": -0.003, "DD-PBE0": -0.004, "r²SCAN": -0.003, "PBEsol": -0.001}, "spin_in_its_sphere_in_HSE06": {"s": -0.002, "p": -0.003, "d": 0.001}, "isotropic_a_MHz": {"HSE06": -4.69, "DD-PBE0": -4.9, "r²SCAN": -4.73, "PBEsol": -3.94}, "axial_b_MHz": {"HSE06": 0.34, "DD-PBE0": 0.33, "r²SCAN": 0.32, "PBEsol": 0.32}, "principal_values_in_HSE06_MHz": [-5.14, -4.92, -4.01], "axis_of_b_in_HSE06": "0.39 0.70 0.60", "quadrupole_coupling_eQVzz/h_MHz": {"HSE06": -7.17, "DD-PBE0": -7.24, "r²SCAN": -6.76, "PBEsol": -6.72}, "η_in_HSE06": 0.59}], "agreement_between_methods": {"about": "Each is against HSE06. The overlap is 1 − Σ|s − s′|/Σ(|s| + |s′|) over all atoms, and is 1 where their spins are the same. The counts and the mean are over the shells above that have a principal value of 5 MHz or more in HSE06, and the mean is of the changes' sizes, in the principal value whose axis lies nearest to that of HSE06's largest.", "DD-PBE0": {"overlap_of_the_atoms'_spins": 0.98, "shells_with_the_same_sign_of_a": "8 of 8", "same_strongest_shell": true, "mean_change_in_the_largest_principal_value_percent": 5}, "r²SCAN": {"overlap_of_the_atoms'_spins": 0.94, "shells_with_the_same_sign_of_a": "8 of 8", "same_strongest_shell": true, "mean_change_in_the_largest_principal_value_percent": 9}, "PBEsol": {"overlap_of_the_atoms'_spins": 0.86, "shells_with_the_same_sign_of_a": "8 of 8", "same_strongest_shell": true, "mean_change_in_the_largest_principal_value_percent": 22}}, "host_crystal": {"space_group": "C2/m", "primitive_cell_Å": ["0.0000 2.9100 0.0000", "-1.3533 0.0000 5.4554", "5.9045 -1.4550 -0.0128"], "supercell_matrix": [[4, -1, 0], [1, -1, -2], [3, 2, 1]], "nearest_image_Å": 12.9}, "run_times": ["a rough start in PBEsol or PBEsol+U, an HSE06 relaxation, and the couplings in HSE06 and then in the three other methods, in VASP (188 atoms): 5,793 s on 16 vCPUs (AMD EPYC).", "a rough start in PBEsol or PBEsol+U and an HSE06 relaxation of the other state, in VASP (188 atoms): 1,526 s on 16 vCPUs (Intel Xeon)."]}